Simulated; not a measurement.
{"formula": "CuNi2(PO4)2", "space_group": "P-1", "property": "effective masses", "method": {"name": "r²SCAN+U without spin–orbit coupling or phonons, as the bare bands' conductivity masses, averaged over each edge's carriers at 300 K", "program": "The DFT code and BoltzTraP2 26.3.1"}, "notes": ["A carrier's mass is the harmonic mean over directions.", "The distance to the next band is the least at one k-point, among the states within 0.1 eV of the edge.", "The moments are held in their order, which a real crystal may have lost at 300 K. Another order, even of nearly the same energy, can halve or double a heavy mass.", "Values are capped at 50 mₑ. A heavier mass is only rough, and the interpolation's noise can make it far too light.", "These masses can depend strongly on the U, and with the same U two codes differed by a quarter in one of our tests. Real carriers in such a crystal may hop as small polarons, which are left out.", "The remaining notes are on the crystal's structure and ground state.", "r²SCAN binds monovalent Cu in oxides too weakly against divalent Cu and the metal, by about 0.1 eV for each Cu atom in our test against measurement. So it makes Cu₂O unstable against CuO and Cu, though the real one is stable.", "r²SCAN+U can choose the wrong magnetic order, or give one to a crystal that really has none."], "caution": "Some of these results are doubtful; see the notes after them.", "values": {"electron_mass_mₑ": 12, "electron_masses_by_direction_mₑ": {"at 12° from b": 5.7, "at 13° from the normal to the bc plane": 13, "normal to the ab plane": "over 50"}, "electron_density_of_states_mass_mₑ": 12, "effective_density_of_conduction_states_at_300_K_per_cm3": 9.9e+20, "distance_to_the_next_conduction_band_of_its_spin_eV": 1.55, "hole_mass_mₑ": 11, "hole_masses_by_direction_mₑ": {"at 20° from the normal to the ac plane": 6.0, "at 9° from a": 9.8, "normal to the ab plane": "over 50"}, "hole_density_of_states_mass_mₑ": 9.1, "effective_density_of_valence_states_at_300_K_per_cm3": 6.9e+20, "distance_to_the_next_valence_band_of_its_spin_eV": 0.09}, "structure": {"cell": {"a": 4.76, "b": 5.305, "c": 6.377, "alpha": 72.22, "beta": 86.86, "gamma": 68.28}, "sites": [["Cu", "1a", 0, 0, 0], ["Ni", "2i", 0.2996, 0.2464, 0.3017], ["P", "2i", 0.3586, 0.3577, 0.7738], ["O", "2i", 0.1446, 0.6621, 0.6686], ["O", "2i", 0.2411, 0.2211, -0.0044], ["O", "2i", 0.3247, 0.6424, 0.1737], ["O", "2i", 0.3956, 0.1668, 0.6256]], "relaxed_in": "r²SCAN+U (U = 2.4 eV on Ni)", "starting_structure": "a calculated one from the Open Quantum Materials Database"}, "ground_state": {"method": "r²SCAN+U", "program": "dft", "energy_above_hull_meV_per_atom": 13, "magnetic_order": "antiferromagnetic"}, "notes_on_the_results": {"notes": ["Electrons: 5.67 mₑ at 12° from b, 12.8 at 13° from the normal to the bc plane and 18000 normal to the ab plane, with a harmonic mean of 11.8. Their density-of-states mass, with all bands and valleys, is 11.6 mₑ. At the edge's own wavevector, the next band of its spin lies 1.76 eV higher. Among the states within 0.1 eV of the edge, that vertical distance falls to about 1.55 eV.", "Holes: 6.03 mₑ at 20° from the normal to the ac plane, 9.85 at 9° from a and 70 normal to the ab plane, with a harmonic mean of 10.7. Their density-of-states mass, with all bands and valleys, is 9.07 mₑ. At the edge's own wavevector, the next band of its spin lies 0.27 eV lower. Among the states within 0.1 eV of the edge, that vertical distance falls to about 0.09 eV.", "The gap of these bands, 1.89 eV, is well under HSE06's, 3.90, but HSE06 can overstate the gaps of such compounds, so either may be the nearer.", "The magnetic cell is twice as large as the crystal's primitive cell. That folds the bands, so the next band can be the same one, brought from another wavevector.", "The remaining notes are on the crystal's structure and ground state.", "The crystal lies 13 meV per atom above another structure of this formula, one from the Materials Project in space group P2_1/c.", "The crystal has moments on Cu, which has no U, and in our tests on such compounds the gap in r²SCAN+U was typically a third of HSE06's."], "on_the_method": {"known_error": "We have no test on magnets or on bands as narrow as its electrons' and holes', whose masses depend strongly on the functional and the U, and whose real carriers often hop as small polarons."}}, "run_times": {"this_property": ["r²SCAN+U single point with band energies, 5 runs (26 atoms, 168 k-points, spin-polarised): from 56 s (bands at 109 k-points) to 94 s (bands at 320 k-points) on 16 vCPUs (AMD EPYC), summing to 6.4 min.", "BoltzTraP2, band interpolation and Boltzmann transport (26 atoms, 14 bands, 372 irreducible k-points): 8 s on 4 vCPUs (AMD EPYC).", "Together these used 1.7 vCPU-hours."]}}